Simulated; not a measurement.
{"formula": "Ga2SiSe", "space_group": "I-42d", "property": "self-trapping of a carrier as a small polaron", "of": {"carrier": "electron"}, "method": {"name": "r²SCAN supercell at one k-point, searched from several distortions in PBEsol, with the carrier's self-interaction avoided by taking its energy from an orbital of the distorted, neutral cell and its forces from a run with a twentieth of it", "program": "VASP 6.6.1, with our DFT code for the permittivities", "known_error": "In 34 cases in oxides and halides, of which only three were free holes, it agreed with measurement on whether a carrier traps itself."}, "notes": ["A starting distortion around a single atom was calculated for Ga, and for no other element.", "The remaining notes are on the crystal's structure and ground state.", "The gap in r²SCAN is typically 20 to 30% too narrow, by our tests."], "values": {"trapping_energy_eV": 0.0}, "structure": {"cell": {"a": 5.679, "c": 11.481}, "sites": [["Ga", "8d", 0.2233, 0.25, 0.125], ["Si", "4a", 0, 0, 0], ["Se", "4b", 0, 0, 0.5]], "relaxed_in": "r²SCAN", "starting_structure": "a calculated one from the Alexandria database"}, "ground_state": {"method": "r²SCAN", "program": "our DFT code", "energy_above_hull_meV_per_atom": 37, "magnetic_order": "none"}, "notes_on_the_results": {"notes": ["The supercell has 48 atoms, and its images lie 10.7 Å apart. In that cell, at one mean-value k-point, away from Γ, VASP relaxed two starting distortions with PBEsol, in which none bound the electron, and then the likeliest of them with r²SCAN. In r²SCAN, at that k-point, the undistorted cell's lowest empty orbital is 66% on Ga, 20% on Se and 13% on Si, counting only what lies within spheres about the atoms, which would miss much of it if it is s-like.", "No self-trapped electron was found. From the likeliest starting structure it spread too far to count as localised in both functionals, even when the forces that it exerts on the atoms were artificially increased. So the trapping energy is given as 0. A large polaron, wider than the cell, isn't ruled out."]}, "run_times": {"this_property": ["Our DFT code, r²SCAN single point (8 atoms, 75 k-points): 6 s on 4 vCPUs (AMD EPYC).", "Our DFT code, r²SCAN DFPT Γ-point phonons, permittivity and Born charges with their ground state (8 atoms, 147 k-points, further k-points of its own for the field's response): 42 s on 16 vCPUs (AMD EPYC)."]}}